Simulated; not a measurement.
{"formula": "Bi3In4S10", "space_group": "P-1", "property": "point defect", "of": {"defect": "Se on S's site", "site": ["S", "2i", 0.3686, 0.5193, 0.8976]}, "method": {"name": "HSE06 supercell at one k-point, with the atoms held where r²SCAN left them after a search in PBEsol, and corrected for its size", "program": "VASP 6.6.1, with our DFT code for the band gap and the permittivities, and pydefect 0.10.1 for the correction"}, "notes": ["Charges from +2 to −2 were calculated, in a supercell of 136 atoms whose images lie 14.0 Å apart. There, at one mean-value k-point, away from Γ, VASP relaxed 18 defect structures with PBEsol, and then, with r²SCAN, the best at each charge that the defect held. A relaxation stops, often at its first step in the second functional, once it is predicted to gain under 4 meV more in the first or 8 meV in the second, and that gain is counted. One that runs out of steps may have up to 50 meV left. The size correction (after Kumagai and Oba) uses a static permittivity of 32 to 62 by axis. Of three sites it is on the one that is lowest at a charge of 0, by 0.14 and 0.23 eV in PBEsol. Its other charges were started only there, and on another site its levels may differ. Of the 40 sites that S has, only three were calculated.", "An electron that might trap itself beside it wasn't sought. Only the nearest neighbours are listed, so longer bonds may be left out.", "The remaining notes are on the crystal's structure and ground state.", "Without spin–orbit coupling, the gap in r²SCAN of a compound of Pb, Bi or Po can be far wider than the real one, as it is in PbTe and Bi₂Te₃.", "With spin–orbit coupling a gap in r²SCAN is usually too narrow, so it needn't be nearer the real one than the gap without."], "caution": "The crystal's structure or ground state is in some doubt; see the notes after the results.", "values": {"host_band_gap_eV": 1.58, "stable_charges": [2, 0], "transition_levels": [{"charges": "+2/0", "above_valence_band_eV": 0.64, "below_conduction_band_eV": 0.94}]}, "structure": {"cell": {"a": 7.705, "b": 11.677, "c": 17.923, "alpha": 82.18, "beta": 89.96, "gamma": 89.96}, "sites": [["Bi", "2i", 0.0764, 0.247, 0.1163], ["Bi", "2i", 0.1242, 0.4443, 0.8117], ["Bi", "2i", 0.1271, 0.3099, 0.3659], ["Bi", "2i", 0.3276, 0.751, 0.8837], ["Bi", "2i", 0.3748, 0.5397, 0.1894], ["Bi", "2i", 0.3763, 0.6893, 0.6342], ["In", "2i", 0.1254, 0.0892, 0.7618], ["In", "2i", 0.125, 0.4026, 0.5798], ["In", "2i", 0.1248, 0.957, 0.4153], ["In", "2i", 0.1286, 0.8754, 0.0598], ["In", "2i", 0.3745, 0.0435, 0.5842], ["In", "2i", 0.375, 0.5993, 0.4199], ["In", "2i", 0.3759, 0.9161, 0.2372], ["In", "2i", 0.3786, 0.1277, 0.9457], ["S", "2i", 0.1198, 0.2622, 0.9715], ["S", "2i", 0.1198, 0.4789, 0.1022], ["S", "2i", 0.1225, 0.0453, 0.2725], ["S", "2i", 0.1244, 0.6678, 0.7405], ["S", "2i", 0.1252, 0.1859, 0.6188], ["S", "2i", 0.125, 0.6173, 0.5235], ["S", "2i", 0.1253, 0.8974, 0.5603], ["S", "2i", 0.1249, 0.9797, 0.9133], ["S", "2i", 0.1261, 0.7807, 0.1971], ["S", "2i", 0.1268, 0.543, 0.3305], ["S", "2i", 0.3686, 0.5193, 0.8976], ["S", "2i", 0.3702, 0.7327, 0.0278], ["S", "2i", 0.3723, 0.9556, 0.7275], ["S", "2i", 0.3753, 0.1028, 0.4391], ["S", "2i", 0.3747, 0.2196, 0.8069], ["S", "2i", 0.3753, 0.3836, 0.4767], ["S", "2i", 0.3765, 0.0178, 0.0863], ["S", "2i", 0.3756, 0.3215, 0.257], ["S", "2i", 0.3763, 0.4563, 0.67], ["S", "2i", 0.3756, 0.8163, 0.3804]], "relaxed_in": "r²SCAN", "starting_structure": "a calculated one from the Materials Project"}, "ground_state": {"method": "r²SCAN", "program": "our DFT code", "energy_above_hull_meV_per_atom": 9, "magnetic_order": "none"}, "notes_on_the_results": {"notes": ["VASP then ran HSE06 on four of the defect's structures and on the perfect cell, with the atoms held. Those are the states that were stable in r²SCAN or might become so, and the hybrid hasn't tested any other charge. The valence-band top is the perfect cell's highest level, moved by r²SCAN's step from its k-point to the true top, and the gap of 1.6 eV is HSE06's by our DFT code. These values leave out spin–orbit coupling, which narrows the ground state's gap by 0.28 eV.", "As the Fermi level rises through the gap, the defect's charge goes from +2 to 0. (+2/0) lies 0.64 eV above the valence-band top and 0.94 eV below the conduction-band bottom. It takes more than one electron at once (negative U), and there the charge +1 lies 0.31 eV higher. No negative state was found to be stable in the gap.", "Counting from the valence-band top, the study from r²SCAN's energies, in the same gap, has (+2/0) at 0.62 eV.", "At a charge of 0, it has 3 Bi at 2.78 to 2.80 Å, where S had 3 Bi at 2.66 to 2.70 Å. At a charge of +2, it has 3 Bi at 2.73 to 3.06 Å, where S had 3 Bi at 2.66 to 2.70 Å, and 2 Bi atoms have moved 0.7 Å away from the defect's site.", "The remaining notes are on the crystal's structure and ground state.", "The crystal's relaxation began in space group P1 with 68 atoms in the primitive cell, and ended within 0.03 Å of the higher symmetry of space group P-1.", "The ground state's band edges weren't searched for again with spin–orbit coupling, so its gap with that may be too wide."], "on_the_method": {"known_error": "This sort of defect wasn't checked systematically, but donors' levels deeper than 0.1 eV were 0.3 eV from measured ones on average, and anion vacancies' 0.5 eV."}}, "run_times": {"this_property": ["Our DFT code, r²SCAN single point, 2 runs (68 atoms): 26 s (8 k-points) and 80 s (30 k-points) on 16 vCPUs (Intel Xeon).", "Our DFT code, HSE06 single point with band energies (68 atoms, 4 k-points, bands at 3 k-points): 3.8 h on 32 vCPUs (Intel Xeon).", "Our DFT code, r²SCAN single point with band energies (68 atoms, 18 k-points, bands at 4 k-points): 94 s on 16 vCPUs (Intel Xeon).", "Our DFT code, r²SCAN DFPT Γ-point phonons, permittivity and Born charges with their ground state (68 atoms, 12 k-points, further k-points of its own for the field's response): 79 min on 16 vCPUs (Intel Xeon).", "pydefect, finite-size charge corrections, 32 runs: 2 to 6 s each on 4 vCPUs, summing to 86 s.", "Its runs, timed or not, include those on the perfect crystal, and the semilocal search for the defect's structures."]}}